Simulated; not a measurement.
{"formula": "K2PdC2", "space_group": "P-3m1", "property": "relaxed structure and formation energy", "method": {"name": "r²SCAN", "program": "dft", "known_error": "On alloys and other crystals with few anions or none in our tests, it missed measured formation enthalpies by 0.05 eV per atom and volumes by 1.5% on average. Its competing phases and elements may have used one too. Put on one zero, their energies agreed within 0.13 meV per atom in nine of ten, but about one magnetic run in fifty ended in another state."}, "notes": ["A learned potential took the relaxation's first steps, and DFT finished it. No distortion of lower symmetry was looked for, except any that an order of spins or orbitals brings, so the crystal may be unstable against one.", "The hull is built from a list of measured and predicted phases of these elements, in the same method. Most of those were relaxed by a learned potential and then loosely by DFT, which in a few left the potential's cell as it was.", "In our tests the cohesive energies of 22 transition metals missed by 0.4 eV per atom on average, and a compound carries its elements' errors in proportion.", "Our list of phases has no other structure of this formula, so none was compared.", "In an intermetallic compound, boride, carbide or silicide of a transition metal, the gap in r²SCAN can be too wide as well as too narrow."], "values": {"formation_energy_eV_per_atom": -0.063, "energy_above_hull_meV_per_atom": 0, "cohesive_energy_eV_per_atom": 4.27, "band_gap_eV": 1.58, "gap_is_direct": false, "least_direct_gap_eV": 1.6, "density_g_per_cm3": 2.91, "volume_Å3_per_atom": 23.82, "magnetic_order": "none", "dimensions_of_bonding": 3, "is_polar": false, "nearest_neighbours_Å": {"C–C": 1.26, "Pd–C": 2.0, "K–C": 3.0}, "neighbours": {"K": "3 C at 3.00 Å [KC₃, with angles of 117°; 3 more C at 3.44 Å]", "Pd": "2 C at 2.00 Å (180° apart)", "C": "1 C at 1.26 Å, 1 Pd at 2.00 Å (C–C–Pd 180°) and 3 K at 3.00 Å"}, "shortest_distances_of_other_pairs_Å": {"K–Pd": 3.31, "K–K": 3.73}, "lowest_mixture_of_other_formulas": [{"formula": "KC8", "space_group": "Fddd", "share_of_atoms": 0.45, "formation_energy_eV_per_atom": -0.052, "structure_is_from": "the Materials Project"}, {"formula": "KPd2", "space_group": "Fd-3m", "share_of_atoms": 0.3, "formation_energy_eV_per_atom": -0.049, "structure_is_from": "Alexandria"}, {"formula": "K", "share_of_atoms": 0.25}], "energy_above_that_mixture_meV_per_atom": -25}, "structure": {"cell": {"a": 5.113, "c": 5.26}, "sites": [["K", "2d", "1/3", "2/3", 0.2826], ["Pd", "1a", 0, 0, 0], ["C", "2c", 0, 0, 0.38]], "relaxed_in": "r²SCAN", "before_relaxation": {"source": "a calculated one from the Materials Project", "space_group": "P-3m1", "cell": {"a": 5.118, "c": 5.258}, "sites": [["K", "2d", "1/3", "2/3", 0.2798], ["Pd", "1a", 0, 0, 0], ["C", "2c", 0, 0, 0.3798]]}}, "measured": ["The measured optical gap is 2.55 eV, at the absorption edge's inflection point, at an unstated temperature, by diffuse reflectance, on a powder, taken here to be of the form with space group P-3m1 (Billetter, thesis, 2010).", "The measured highest zone-centre phonon that isn't an LO mode is 1850 cm⁻¹, the C–C stretch (quoted by Billetter, thesis, 2010)."], "notes_on_the_results": {"notes": ["The formation energy is relative to bcc K, fcc Pd (ferromagnetic in r²SCAN, unlike the real metal; the moments lower it by about 10 meV per atom) and graphite.", "The relaxed crystal is itself among the listed phases, one from the Materials Project, and the Materials Project or the COD lists a sample in its space group.", "No moments survive from a start with parallel spins.", "The band gap is indirect, from A to L. The least direct gap lies at L."]}, "run_times": {"relaxation_and_ground_state": ["r²SCAN single point, 2 runs (5 atoms): 6 s (448 k-points) and 11 s (5×5×5 k-mesh, spin-polarised) on 4 vCPUs.", "r²SCAN relaxation (5 atoms, 5×5×5 k-mesh, 5 steps): 7 s on 4 vCPUs (Intel Xeon 6975P-C).", "r²SCAN single point with band energies, 3 runs (5 atoms, 5×5×5 k-mesh): from 3 s (bands at 76 k-points) to 8 s (bands at 35 k-points) on 4 vCPUs, summing to 17 s.", "Together these used 2.7 vCPU-minutes."]}}